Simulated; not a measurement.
{"formula": "Co3MnO8", "space_group": "P6_3mc", "property": "effective masses", "method": {"name": "r²SCAN+U without spin–orbit coupling or phonons, as the bare bands' conductivity masses, averaged over each edge's carriers at 300 K", "program": "The DFT code and BoltzTraP2 26.3.1"}, "notes": ["A carrier's mass is the harmonic mean over directions.", "The distance to the next band is the least at one k-point, among the states within 0.1 eV of the edge.", "The moments are held in their order, which a real crystal may have lost at 300 K. Another order, even of nearly the same energy, can halve or double a heavy mass.", "Values are capped at 50 mₑ. A heavier mass is only rough, and the interpolation's noise can make it far too light.", "These masses can depend strongly on the U, and with the same U two codes differed by a quarter in one of our tests. Real carriers in such a crystal may hop as small polarons, which are left out.", "Coordinates of k are in the reciprocal axes of the conventional cell.", "The remaining notes are on the crystal's structure and ground state.", "In our tests on oxides, the gap in r²SCAN with a U missed measured ones by 0.5 eV on average, and was about as often too wide as too narrow.", "r²SCAN+U can choose the wrong magnetic order, or give one to a crystal that really has none."], "caution": "Some of these results are doubtful; see the notes after them.", "values": {"electron_mass_mₑ": 12, "electron_masses_by_direction_mₑ": {"in the ab plane": 13, "along c": 10}, "electron_density_of_states_mass_mₑ": 13, "effective_density_of_conduction_states_at_300_K_per_cm3": 1.2e+21, "conduction_bottom_at": "A", "distance_to_the_next_conduction_band_of_its_spin_eV": 0.0, "hole_mass_mₑ": 16, "hole_masses_by_direction_mₑ": {"in the ab plane": 11, "along c": "over 50"}, "hole_density_of_states_mass_mₑ": 20, "effective_density_of_valence_states_at_300_K_per_cm3": 2.2e+21, "valence_top_at": "M", "distance_to_the_next_valence_band_of_its_spin_eV": 0.08}, "structure": {"cell": {"a": 5.559, "c": 8.557}, "sites": [["Co", "6c", 0.1673, 0.8327, 0], ["Mn", "2b", "1/3", "2/3", 0.2747], ["O", "2a", 0, 0, 0.1122], ["O", "2b", "1/3", "2/3", 0.8881], ["O", "6c", 0.1651, 0.8349, 0.3943], ["O", "6c", 0.4808, 0.5192, 0.1285]], "relaxed_in": "r²SCAN+U (U = 2.3 eV on Co and 1.7 eV on Mn)", "starting_structure": "a calculated one from the Materials Project"}, "ground_state": {"method": "r²SCAN+U", "program": "dft", "energy_above_hull_meV_per_atom": 153, "magnetic_order": "antiferromagnetic"}, "notes_on_the_results": {"notes": ["Two bands of one spin meet at the conduction bottom, to within 5 meV.", "Holes, whose edge lies at M: 11.0 mₑ in the ab plane and 110 along c, with a harmonic mean of 15.6. Their density-of-states mass, with all bands and valleys, is 19.6 mₑ. At the edge's own wavevector, the next band of its spin lies 0.15 eV lower. Among the states within 0.1 eV of the edge, that vertical distance falls to about 0.08 eV.", "HSE06 puts the valence top near k = (0.24, 0, 0.22), so the holes' masses may differ from these.", "The gap of these bands, 1.34 eV, is well under HSE06's, 2.44, but HSE06 can overstate the gaps of such compounds, so either may be the nearer."], "on_the_method": {"known_error": "We have no test on magnets or on bands as narrow as its electrons' and holes', whose masses depend strongly on the functional and the U, and whose real carriers often hop as small polarons."}}, "run_times": {"this_property": ["r²SCAN+U single point with band energies, 4 runs (24 atoms, 245 k-points, spin-polarised): from 27 s (bands at 40 k-points) to 2.1 min (bands at 320 k-points) on 16 vCPUs (AMD EPYC), summing to 6.2 min.", "BoltzTraP2, band interpolation and Boltzmann transport (24 atoms, 18 bands, 240 irreducible k-points): 6 s on 4 vCPUs (AMD EPYC).", "Together these used 99 vCPU-minutes."]}}